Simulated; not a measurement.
{"step": "N(CH3)2* + HI* → HN(CH3)2* + I*", "face": "W(110)", "about": "Part of a network of reactions for the thermal atomic layer deposition of W on itself. The slab was cut from the crystal at rev-vdW-DF2's lattice (a = 3.172 Å), and is 6.7 Å thick, with its lowest 50% of atoms held. In rev-vdW-DF2's tests of this slab with Cl, CO and an adatom, a finer k-mesh than the energies' moved an energy of adsorption by up to 0.04 eV (2.1%), a wider cell (where the site was the same) by 0.010 eV (0.5%), and more held layers by 0.02 eV (0.8%), where the percentages are of those energies' mean size.", "method": "Plane-wave PAW DFT in our DFT code. rev-vdW-DF2 made the structures and vibrations, from starts that learned potentials proposed, and r²SCAN+rVV10, optB88-vdW and RPBE are single points on those structures. optB88-vdW is close kin to rev-vdW-DF2, so their agreement shows little, and RPBE has no dispersion, so it binds large fragments too weakly. A star marks what is adsorbed. Each fragment is alone in its cell on a clean face, where a film that grows is crowded and rough. Energies are electronic, with no zero-point energy unless they say so. The slab is W64, with its lowest 32 atoms held, in a cell of 1.14 nm² by 25 Å, with a dipole correction. Its k-mesh is 3×3 for structures and 3×3 for energies, which are extrapolated from a Gaussian smearing of 0.2 eV. Each energy had a search for lower electronic states. rev-vdW-DF2's also tested for a magnet, and the other methods have spin only where it found one. Wavenumbers are with the slab held still, so by the reduced mass the stretch of a bond to one of its atoms is too low, by up to about half where that atom is much the lighter. Reactants and products are each at their lowest found, and apart, from runs that aren't among those timed here. Atoms count as bonded within 1.22 times the sum of their covalent radii plus 0.1 Å, and hollows of different stacking aren't told apart.", "search": "The learned potential PET-MAD began 18 scans and 40 guesses with the bonds half made, and refined the lowest, which it also tried at 24 other places. Another learned potential climbed from 32 copies of the lowest tops. DFT tried 1 of the lowest paths, and a lower one may exist. Moves between sites and conformers are taken to be faster than the step. One calculator jumped between all these structures, which is the likely cause of any warning on its trajectory's energy.", "known_errors": ["Against 15 barriers of small molecules on Ru, Rh, Ir and NiAl, derived from measurements (three are those of functionals that match molecular beams, one of them RPBE), the mean absolute error was 0.41 eV (46% of the mean size) in rev-vdW-DF2, 0.50 (55%) in r²SCAN+rVV10, 0.35 (39%) in optB88-vdW and 0.16 (18%) in RPBE. On average rev-vdW-DF2 put the 7 from the gas 0.56 eV (77%) too low, the 5 splittings on the surface 0.29 eV (31%) too low and the 3 recombinations 0.28 eV (22%) too high. In rev-vdW-DF2, 29 differences between them of over 0.2 eV (0.87 on average) were 58% off, and 86% had the right sign. So rev-vdW-DF2 missed our pass mark (0.2 eV and 25%, with differences under 50% off and 85% right in sign). RPBE met it. Trends between faces are barely tested. No measured case had a halogen, a precursor or a large ligand, or was on Mo or a silicide.", "A random 162 steps were searched again on PET-MAD alone, about three times as hard and from another seed. In rev-vdW-DF2 its top was over 0.1 eV lower (about 14% of a typical barrier) in 24, and that much higher in 11. Only 10 of the lower ones were converged saddles that lead to the products, and those were at most 0.5 eV lower.", "As a test of the program alone, VASP made r²SCAN+rVV10 single points on the same structures for 1099 steps of smaller fragments without spin. Its barriers differed from our DFT code's by a mean 0.004 eV (0.6% of their mean size), and by at most 0.03."], "outcome": "The top is a saddle that was converged on DFT's forces, with a negative curvature along its mode. DFT relaxations from its two sides gave the structures before and after it. Those could stop at 0.05 eV/Å, so either may be a shelf and no true minimum.", "top_above_the_reactants_eV": {"rev-vdW-DF2": 0.45, "r²SCAN+rVV10": 0.53, "optB88-vdW": 0.4, "RPBE": 0.38, "range": "0.15 eV, 34% of their mean size (0.13 eV without RPBE)"}, "reaction_energy_eV": {"rev-vdW-DF2": -1.66, "r²SCAN+rVV10": -1.79, "optB88-vdW": -1.69, "RPBE": -1.85, "range": "0.19 eV, 11% of their mean size (0.13 eV without RPBE)", "signs": "agree"}, "rates": {"about": "By transition-state theory, at kT/h over the highest in free energy of the top and the two sides, with no tunnelling, diffusion or count of equivalent paths. Where two fragments meet, a constant is per site, and is to be multiplied by both coverages. The adsorbate's atoms vibrate harmonically on a rigid slab, with imaginary modes and those under 50 cm⁻¹ raised to that, which understates the entropy of what is loosely bound.", "°C": [200, 300, 400], "forward": {"rev-vdW-DF2_zero_point_change_to_the_top_eV": 0.0, "rev-vdW-DF2_prefactor_over_the_top_at_300_°C_per_s": "1.1e+13", "log10_rate_constant_per_s": {"rev-vdW-DF2": [8.2, 9.0, 9.7], "r²SCAN+rVV10": [7.4, 8.4, 9.1], "optB88-vdW": [8.7, 9.5, 10.1], "RPBE": [8.9, 9.7, 10.2], "range": [1.5, 1.3, 1.1], "range_without_RPBE": [1.3, 1.1, 1.0]}}, "backward": {"rev-vdW-DF2_zero_point_change_to_the_top_eV": -0.23, "rev-vdW-DF2_prefactor_over_the_top_at_300_°C_per_s": "8.1e+12", "log10_rate_constant_per_s": {"rev-vdW-DF2": [-7.2, -3.6, -1.1], "r²SCAN+rVV10": [-9.4, -5.4, -2.6], "optB88-vdW": [-7.0, -3.4, -0.9], "RPBE": [-8.5, -4.7, -2.0], "range": [2.4, 2.0, 1.7], "range_without_RPBE": [2.4, 2.0, 1.7]}}}, "in_rev-vdW-DF2": {"apart": {"N(CH3)2*": "N to 2 W", "HI*": "I to 2 W", "HN(CH3)2*": "N to 1 W", "I*": "I to 3 W"}, "along_the_path": {"before": {"eV_against_the_top_on_the_structures_mesh": -0.07, "parting_I10–H11_Å": 1.75, "forming_N5–H11_Å": 3.04, "bonded": "N to 1 W; I to 2 W"}, "top": {"eV_against_the_top_on_the_structures_mesh": 0.0, "parting_I10–H11_Å": 1.73, "forming_N5–H11_Å": 2.18, "bonded": "N to 1 W; I to 2 W"}, "after": {"eV_against_the_top_on_the_structures_mesh": -2.08, "parting_I10–H11_Å": 3.18, "forming_N5–H11_Å": 1.03, "bonded": "N to 1 W; I to 3 W"}}, "at_the_top": {"bonds_to_the_slab_Å": {"N5–W(s)": [2.03], "I10–W(s)": [2.84, 2.87]}, "own_bonds_Å": {"C1–N5": 1.47, "N5–C6": 1.47, "I10–H11": 1.73}, "bader_charge_e": -0.47, "bader_charges_e": {"C1": 0.3, "N5": -1.06, "C6": 0.31, "I10": 0.01}, "work_function_eV": {"clean": 5.02, "with_it": 4.08}, "d_band_centre_of_the_bonded_atoms_when_clean_eV": 0.0, "largest_move_of_a_slab_atom_Å": 0.27, "wavenumbers_cm-1": "378i 48 62 66 96 110 118 197 206 273 312 351 523 548 912 995 1049 1095 1099 1183 1366 1386 1400 1417 1419 1434 1537 2861 2870 2915 2917 2966 2988", "structure_Å": "C1 0.00 0.00 3.13; H2 0.83 -0.71 3.31; H3 -0.82 -0.55 2.65; H4 -0.34 0.37 4.12; N5 0.45 1.12 2.29; C6 1.39 1.93 3.08; H7 1.60 2.89 2.58; H8 0.97 2.15 4.08; H9 2.35 1.40 3.22; I10 -2.95 2.26 2.50; H11 -1.26 2.34 2.87; W(s) 0.32 1.10 0.27; W(s) -2.43 1.02 0.00; W(s) -3.36 3.69 0.04"}}, "run_times": ["a search for a fragment's poses with the learned potential PET-MAD (73 atoms): 294 s on 16 vCPUs (AMD EPYC).", "a search for a step's saddles with the learned potential PET-MAD (75 atoms): 1,074 s on 16 vCPUs (Intel Xeon).", "rev-vdW-DF2 search for a saddle and its ends in our DFT code, with the learned potential PET-MAD choosing the steps (75 atoms): 1,059 s on 16 vCPUs (AMD EPYC).", "rev-vdW-DF2 relaxation of a slab in our DFT code (64 atoms): 78 s on 16 vCPUs (Intel Xeon).", "rev-vdW-DF2 single point on a slab in our DFT code, with a search for lower electronic states, 3 runs (64 to 75 atoms): 122 to 333 s each on 16 vCPUs (AMD EPYC, Intel Xeon).", "r²SCAN+rVV10 single point on a slab in our DFT code, with a search for lower electronic states, 2 runs (64 to 75 atoms): 151 to 561 s each on 16 vCPUs (AMD EPYC, Intel Xeon).", "optB88-vdW single point on a slab in our DFT code, with a search for lower electronic states, 2 runs (64 to 75 atoms): 45 to 54 s each on 16 vCPUs (AMD EPYC).", "RPBE single point on a slab in our DFT code, with a search for lower electronic states, 2 runs (64 to 75 atoms): 29 to 141 s each on 16 vCPUs (AMD EPYC).", "searches for saddles and their ends with a learned potential, and not DFT (75 atoms): 20 s on one shared H100.", "rev-vdW-DF2 force constants of an adsorbate by finite differences in our DFT code, 2 runs (75 atoms): 1,440 to 1,831 s each on 16 vCPUs (AMD EPYC)."]}